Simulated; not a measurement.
{"formula": "KIn4Br5", "space_group": "I4/m", "property": "orbital make-up of the electronic states", "method": {"name": "r²SCAN+rVV10, with Löwdin's projections of the states", "program": "our DFT code", "known_error": "In our tests on 61 crystals, our DFT code and VASP agreed within 0.05 eV on a centre and 1 point on a share nine times in ten, but another choice of orbitals often changes a share by 10 to 60% of itself, and typically moves a centre by 0.1 eV, or by 0.3 for an early metal's d and 0.7 for a metal's p."}, "notes": ["Our DFT code projects the states on free atoms' orbitals, made orthogonal by Löwdin's method, and our own script averages over energy, so counts and shares are approximate.", "A shell's centre is the mean energy of the middle 80% of its filled states, over all its element's atoms, and its marks are the means around their 10% and 90% points. Its count includes its share of the bonds, so a formally empty shell has one too.", "Energies are from the valence-band top, and states are counted down to −17 eV. A shell may have gaps between its marks, so its centre is a mean and needn't be a level. Weight in a distant band can pull a mark far out, and the centre too.", "The shares of the highest filled and the lowest empty state are means over any states that are degenerate with them. Those within 0.3 eV can differ, since a flatter band nearby can outweigh that state.", "The rest of the states lies in shells that aren't named, such as most elements' outer s, or in no orbital, as between the atoms. Most metals' empty p shells aren't projected on, so their neighbours' counts and shares take in part of that weight.", "These states are calculated without spin–orbit coupling, which would split Br 4p and In 5p.", "The remaining notes are on the crystal's structure and ground state.", "The gap of a halide in r²SCAN+rVV10 is typically 25 to 35% too narrow, by our tests."], "structure": {"cell": {"a": 10.375, "c": 6.529}, "sites": [["K", "2a", 0, 0, 0], ["In", "8h", 0.1984, 0.3992, 0], ["Br", "2b", 0, 0, 0.5], ["Br", "8h", 0.1062, 0.7095, 0]], "relaxed_in": "r²SCAN+rVV10", "starting_structure": "a calculated one from the Alexandria database"}, "values": {"filled_shells": {"K 3p": {"electrons_per_atom": 6.0, "centre_eV": -13.5, "lower_mark_eV": -13.6, "upper_mark_eV": -13.5}, "In 5s": {"electrons_per_atom": 1.9, "centre_eV": -2.95, "lower_mark_eV": -5.1, "upper_mark_eV": -0.6}, "In 5p": {"electrons_per_atom": 0.8, "centre_eV": null, "lower_mark_eV": null, "upper_mark_eV": -1.7}, "Br 4p": {"electrons_per_atom": 5.4, "centre_eV": -2.95, "lower_mark_eV": -4.5, "upper_mark_eV": -1.5}}, "shares_within_0.3_eV_of_the_valence_band_top_percent": {"In 5s": 48, "Br 4p": 45, "In 5p": 5, "the rest": 2}, "shares_within_0.3_eV_of_the_conduction_band_bottom_percent": {"In 5p": 82, "Br 4p": 4, "In 5s": 1, "the rest": 13}, "shares_of_the_highest_filled_state_percent": {"In 5s": 49, "Br 4p": 46, "In 5p": 3, "the rest": 2}, "shares_of_the_lowest_empty_state_percent": {"In 5p": 84, "Br 4p": 2, "the rest": 14}}, "ground_state": {"method": "r²SCAN+rVV10", "program": "our DFT code", "energy_above_hull_meV_per_atom": 61, "magnetic_order": "none"}, "notes_on_the_results": {"notes": ["Part of In 5p lies far down, among the s bands, which pull its lower mark down to −15.1 eV, and can pull its centre too, which comes out at −4.67 eV, so neither is given as a value.", "The highest energy at which K 3p holds most of the states is −13.42 eV, and the next band begins 8.10 eV above that."]}, "run_times": {"this_property": ["Our DFT code, r²SCAN+rVV10 single point with density of states (10 atoms, 5×5×5 k-mesh, 10×10×10 k-mesh for the density of states): 46 s on 16 vCPUs (Intel Xeon)."]}}